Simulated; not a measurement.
{"formula": "GeAs4S8", "space_group": "F-43m", "property": "Raman spectrum", "method": {"name": "harmonic modes at Γ, from force constants by displacements in r²SCAN+rVV10, and Born charges and Raman tensors by perturbation theory in r²SCAN, with Placzek's formula for a powder's areas at 532 nm and 300 K, off resonance", "program": "The DFT code, with our own scripts for the modes, their symmetries and their areas", "known_error": "In our tests on 40 insulators, half of 110 measured Raman lines were met within 1.4%, and nine in ten within 7%; the line of largest area was the one that is measured strongest in 8 of 10 crystals (whose spectra we took from memory), and no efficiency was set against a measured one."}, "notes": ["Strongest means of largest area. Widths aren't calculated, and a narrow line may stand taller.", "Only a few kinds of bond are examined in naming a mode's motion, so it may also stretch others."], "caution": "Some of these results are doubtful; see the notes after them.", "values": {"lines_allowed_by_symmetry": 12, "strongest_line_cm-1": 79, "strongest_line_percent_of_area": 77, "strongest_line_efficiency_1e-9_per_cm_per_sr": 120000, "total_efficiency_1e-9_per_cm_per_sr": 160000, "lines": [{"frequency_cm-1": 79, "symmetry": "E", "area_percent_of_strongest": 100, "kinetic_energy_and_motion": "As 96%"}, {"frequency_cm-1": 97, "symmetry": "T2", "area_percent_of_strongest": "<1", "kinetic_energy_and_motion": "As 50%, Ge 31%, S 19%"}, {"frequency_cm-1": 156, "symmetry": "T2", "area_percent_of_strongest": 1, "kinetic_energy_and_motion": "S 67%, As 33%"}, {"frequency_cm-1": 168, "symmetry": "E", "area_percent_of_strongest": 16, "kinetic_energy_and_motion": "S 96%"}, {"frequency_cm-1": 201, "symmetry": "T2", "area_percent_of_strongest": "<1", "kinetic_energy_and_motion": "S 45%, Ge 30%, As 25%"}, {"frequency_cm-1": 224, "symmetry": "A1", "area_percent_of_strongest": "<1", "kinetic_energy_and_motion": "As 87%"}, {"frequency_cm-1": 236, "symmetry": "E", "area_percent_of_strongest": 4, "kinetic_energy_and_motion": "S 100%"}, {"frequency_cm-1": 260, "symmetry": "T2", "area_percent_of_strongest": "<1", "kinetic_energy_and_motion": "S 89%"}, {"frequency_cm-1": 312, "symmetry": "A1", "area_percent_of_strongest": 6, "kinetic_energy_and_motion": "S 87%"}, {"frequency_cm-1": 317, "symmetry": "T2", "area_percent_of_strongest": "<1", "kinetic_energy_and_motion": "S 64%, As 35%"}, {"frequency_cm-1": 371, "symmetry": "T2", "area_percent_of_strongest": 1, "kinetic_energy_and_motion": "S 74%, Ge 26%; stretches Ge–S"}, {"frequency_cm-1": 375, "symmetry": "A1", "area_percent_of_strongest": 1, "kinetic_energy_and_motion": "S 100%; stretches Ge–S"}], "optical_modes_by_where_symmetry_allows_them": {"Raman": "3A1 + 3E", "Raman and infrared": "6T2", "neither Raman nor infrared": "3T1"}, "mean_electronic_permittivity": 10.57}, "structure": {"cell": {"a": 10.504}, "sites": [["Ge", "4a", 0, 0, 0], ["As", "16e", 0.3854, 0.3854, 0.3854], ["S", "16e", 0.1218, 0.1218, 0.1218], ["S", "16e", 0.6163, 0.6163, 0.6163]], "relaxed_in": "r²SCAN+rVV10", "starting_structure": "a calculated one from the Open Quantum Materials Database"}, "ground_state": {"method": "r²SCAN+rVV10", "program": "dft", "energy_above_hull_meV_per_atom": 78, "magnetic_order": "none"}, "notes_on_the_results": {"notes": ["For the three strongest lines, the sites with at least 15% of the kinetic energy are: As (96%) in the E line at 79 cm⁻¹; S1 (78%) and S2 (18%) in the E line at 168 cm⁻¹; S2 (79%) in the A1 line at 312 cm⁻¹. An element's sites are numbered in the structure's order.", "With a least direct gap of only 1.63 eV in r²SCAN+rVV10, the Raman strengths are rough, and in our test a gap of 1.2 eV gave ZnO the wrong strongest line. They grow fast as a gap narrows, so any error in the gap shows in them, and a laser of 2.33 eV that is near the real gap, or above it, gives other strengths, by resonance.", "Polar modes are given at their transverse frequencies, with only the Raman area that is scattered within about 15 cm⁻¹ of those. Their longitudinal and oblique waves scatter at other frequencies, up to 395 cm⁻¹, and are left out of the lines, the total and the shares.", "Its harmonic spectrum, by frozen waves, has a mode of 21i cm⁻¹ at X, so the crystal may distort at 0 K, and all of this is for the undistorted structure.", "The remaining notes are on the crystal's structure and ground state.", "At its size, the gap in r²SCAN+rVV10 is typically 20 to 40% too narrow, by our tests, and can be under half the real one."]}, "run_times": {"this_property": ["r²SCAN+rVV10 finite-difference Γ-point phonons with their ground state (13 atoms, 4×4×4 k-mesh): 72 s on 4 vCPUs (AMD EPYC 9R45).", "r²SCAN DFPT permittivity and Born charges with their ground state (13 atoms, 4×4×4 k-mesh, further k-points of its own for the field's response): 20 s on 16 vCPUs (AMD EPYC).", "r²SCAN DFPT Raman tensors and χ⁽²⁾ with their ground state (13 atoms, 3×3×3 k-mesh, 5×5×5 k-mesh for the density and further k-points of its own for the field's response): 76 s on 16 vCPUs (AMD EPYC).", "Together these used 30 vCPU-minutes."]}}